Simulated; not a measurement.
{"formula": "Y2Ni6B", "space_group": "R-3m", "property": "orbital make-up of the electronic states", "method": {"name": "r²SCAN, with Löwdin's projections of the states", "program": "our DFT code", "known_error": "In our tests on 61 crystals, our DFT code and VASP agreed within 0.05 eV on a centre and 1 point on a share nine times in ten, but another choice of orbitals often changes a share by 10 to 60% of itself, and typically moves a centre by 0.1 eV, or by 0.3 for an early metal's d and 0.7 for a metal's p."}, "notes": ["Our DFT code projects the states on free atoms' orbitals, made orthogonal by Löwdin's method, and our own script averages over energy, so counts and shares are approximate.", "A shell's centre is the mean energy of the middle 80% of its filled states, over all its element's atoms, and its marks are the means around their 10% and 90% points. Its count includes its share of the bonds, so a formally empty shell has one too.", "Energies are from the Fermi level, and states are counted down to −12 eV, or −17 for Y 4d and B 2p. A shell may have gaps between its marks, so its centre is a mean and needn't be a level. Weight in a distant band can pull a mark far out, and the centre too.", "Densities of states are of both spins, and are converged to about 5%, except beside narrow peaks and in dips. Those at the Fermi level are averaged over about 0.1 eV, so beside a steep edge they take in its tail.", "The rest of the states lies in shells that aren't named, such as most elements' outer s, or in no orbital, as between the atoms. Most metals' empty p shells aren't projected on, so their neighbours' counts and shares take in part of that weight.", "The d shell of Y is wide enough to take in part of the neighbours' states, so its weight in the filled states and at the Fermi level can be too high."], "values": {"filled_shells": {"Y 4d": {"electrons_per_atom": 2.4, "centre_eV": -3.19, "lower_mark_eV": -5.4, "upper_mark_eV": -1.4}, "Ni 3d": {"electrons_per_atom": 8.9, "centre_eV": -2.24, "lower_mark_eV": -3.6, "upper_mark_eV": -1.2}, "B 2p": {"electrons_per_atom": 2.9, "centre_eV": -4.36, "lower_mark_eV": -5.9, "upper_mark_eV": -1.5}}, "states_at_the_fermi_level_per_eV_per_atom": 0.37, "mean_states_per_eV_per_atom_in_ranges_from_the_fermi_level": {"−1.5 to 0 eV": 0.85, "−0.3 to 0 eV": 0.39, "0 to 0.3 eV": 0.46, "0 to 1.5 eV": 0.6}, "shares_at_the_fermi_level_percent": {"Ni 3d": 63, "B 2p": 12, "Y 4d": 9, "the rest": 16}, "states_at_the_fermi_level_per_eV_per_atom_of_its_element": {"Y 4d": 0.14, "Ni 3d": 0.35, "B 2p": 0.41}}, "structure": {"cell": {"a": 5.391, "c": 13.979}, "sites": [["Y", "6c", 0, 0, 0.2567], ["Ni", "18h", 0.1635, 0.8365, 0.5753], ["B", "3a", 0, 0, 0]], "relaxed_in": "r²SCAN", "starting_structure": "a calculated one from the Alexandria database"}, "ground_state": {"method": "r²SCAN", "program": "our DFT code", "energy_above_hull_meV_per_atom": 79, "magnetic_order": "none"}, "notes_on_the_results": {"notes": ["Within 1.5 eV of the Fermi level the density of states, per eV and atom and averaged over about 0.1 eV, is highest (2.76) at the lower end of that range. Within 1.5 eV of the Fermi level it is lowest (0.091) at −0.40 eV."]}, "run_times": {"this_property": ["Our DFT code, r²SCAN single point with density of states (9 atoms, 8×8×8 k-mesh, 15×15×15 k-mesh for the density of states): 23 s on 16 vCPUs (Intel Xeon)."]}}